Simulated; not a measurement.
{"formula": "Sr2CeI6", "space_group": "C2/m", "property": "Bader charges", "method": {"name": "r²SCAN+rVV10, with Bader's analysis of the density", "program": "our DFT code", "known_error": "In our tests on over 100 crystals, our DFT code's and VASP's mean charges of an element differed by 0.01 e in the median, and by about 0.3 e at most, in perchlorates, where our DFT code's match a calculation with all the electrons."}, "notes": ["A Bader charge is not an oxidation state: in a salt it's usually smaller, and in an alloy it also counts how the atoms share the space.", "Our own script averages the atoms' charges, and gives any maximum of the density on a bond between two like atoms of a non-metal or metalloid to those atoms.", "Electrons between the atoms, as in an electride, count as an atom's unless the density has a maximum there.", "The values leave out spin–orbit coupling.", "The remaining notes are on the crystal's structure and ground state.", "r²SCAN leaves the 4f electron of trivalent Ce at the Fermi level, which can make an insulator a metal. A partly filled 4f shell has several states in r²SCAN, and a calculation can end in one that is up to 0.1 eV per atom above the lowest.", "Without a U, r²SCAN+rVV10 can turn an insulating oxide or halide with moments into a metal.", "r²SCAN+rVV10 can give a metal moments that are too large, or that the real one lacks, and can choose the wrong order."], "caution": "The crystal's structure or ground state is in some doubt; see the notes after the results.", "values": {"mean_charges_e": {"Sr": 1.52, "Ce": 1.54, "I": -0.76}, "mean_basin_volumes_Å3": {"Sr": 20.3, "Ce": 25.9, "I": 54.4}}, "structure": {"cell": {"a": 16.454, "b": 4.568, "c": 10.711, "beta": 100.19}, "sites": [["Sr", "4i", 0.333, 0, 0.6692], ["Ce", "2a", 0, 0, 0], ["I", "4i", 0.0229, 0, 0.309], ["I", "4i", 0.3104, 0, 0.3583], ["I", "4i", 0.3561, 0, 0.9789]], "relaxed_in": "r²SCAN+rVV10", "starting_structure": "a calculated one from the Alexandria database"}, "ground_state": {"method": "r²SCAN+rVV10", "program": "our DFT code", "energy_above_hull_meV_per_atom": 60, "magnetic_order": "ferromagnetic", "kind_of_order_is_decided_in_this_method": false}, "notes_on_the_results": {"notes": ["The remaining notes are on the crystal's structure and ground state.", "The magnetic order is undecided, since the lowest states are too close to rank with confidence."]}, "run_times": {"this_property": ["Our DFT code, r²SCAN+rVV10 single point with Bader charges (9 atoms, 288 k-points, spin-polarised): 3.4 min on 16 vCPUs (Intel Xeon)."]}}